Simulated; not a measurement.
{"formula": "V6FeIn", "space_group": "Pm-3", "property": "magnetic ground state among collinear orders", "method": {"name": "r²SCAN", "program": "dft", "known_error": "On metals of V to Ni other than oxides and halides in our tests, it told rightly whether a magnet has a net moment or is an antiferromagnet in 82 of 96, made strong magnets' net moments 14% too large on average, and gave moments to 13 of 22 that have no magnetic order. Its competing phases and elements may have used any of our builds. Put on one zero, their energies agreed within 0.13 meV per atom in nine of ten, but about one magnetic run in fifty ended in another state."}, "notes": ["The moments are spins alone, and a site's is that within a sphere whose radius is about 0.4 of its atom's shortest bond.", "Moments that are too large can reverse the polarisation's sign, as they do in iron.", "r²SCAN puts the magnetic metals Cr, Fe and Co too low in energy beside many of their compounds, so one that has been made can seem unstable, most of all where that element is among its competing phases.", "In our tests r²SCAN made most magnetic metals' net moments too large, a few by over half. A weak moment can be several times too large, and even a large one may not be real."], "caution": "Some of these results are doubtful; see the notes after them.", "values": {"magnetic_order": "ferrimagnetic", "kind_of_order_is_decided_in_this_method": true, "net_moment_μB_per_formula_unit": 1.01, "magnetisation_T": 0.11, "site_moments_μB": {"V": 0.38, "Fe": -2.18}, "spin_polarisation_at_fermi_level_percent": -7, "list_of_orders": [{"order": "parallel spins on Fe with V opposed", "energy_meV_per_magnetic_atom": 0}, {"order": "spins opposed in all of the Fe–Fe pairs at 4.81 Å", "energy_meV_per_magnetic_atom": 66}, {"order": "spins opposed in 1/3 of the Fe–Fe pairs at 4.81 Å", "energy_meV_per_magnetic_atom": 87}, {"order": "spins opposed in 2/3 of the Fe–Fe pairs at 4.81 Å", "energy_meV_per_magnetic_atom": 96}]}, "structure": {"cell": {"a": 4.808}, "sites": [["V", "6f", 0.2345, 0, 0.5], ["Fe", "1a", 0, 0, 0], ["In", "1b", 0.5, 0.5, 0.5]], "relaxed_in": "r²SCAN", "starting_structure": "a guess, made by putting other elements into a known structure and scaling its cell"}, "ground_state": {"method": "r²SCAN", "program": "dft", "energy_above_hull_meV_per_atom": 109}, "notes_on_the_results": {"notes": ["By their coarse meshes of k-points, the list's energies can be several meV off.", "The polarisation is averaged over about 0.1 eV, and is negative since it favours the minority spin.", "This is the lowest state found from 16 collinear starts. The list's distances and energies, per Fe, are from rougher runs with fewer k-points, on the structure relaxed from parallel spins. With the two compared states relaxed and with the full k-points, the best other state whose large spins aren't parallel lies 69 meV per Fe higher. The list leaves out the state without moments, which lies at +252."]}}